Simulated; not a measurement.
{"formula": "LaAuIn", "space_group": "P-62m", "property": "phonon spectrum", "method": {"name": "harmonic phonons by finite displacements in r²SCAN", "program": "The DFT code for the forces and phonopy 4.13 for the interpolation, with our own scripts for the force constants and sums", "known_error": "In our tests on crystals that r²SCAN makes metals without moments, the entropy at 298 K was typically 2% from the measured one and at worst 13% too low (13 crystals), the highest optical frequency at Γ, without any longitudinal shift, typically 4% and at worst 14% (14), and the zone's boundary wasn't tested."}, "notes": ["The force constants are from frozen waves at 6 distinct wavevectors, on a superlattice that is at least 15 Å across.", "The electrons are smeared by 0.15 eV, which weakens any anomaly that comes from the Fermi surface.", "The sums over the modes are given whether or not the crystal survives to each temperature, and leave out anharmonicity, thermal expansion and the electrons' part.", "The k-points can move a metal's low modes far: in our tests a denser mesh raised one by half in one metal, and made a large imaginary one real in another.", "An instability that the Fermi surface causes between the calculated wavevectors could be missed, as could a weak one to a uniform strain.", "The Debye temperature is that of a Debye spectrum with the same mean frequency, and can lie far from the usual one, which rests on the sound waves.", "The dispersion's lines are in the reciprocal axes of the conventional cell, and run from Γ up to the wave that doubles the primitive cell. A point with * is interpolated, which is least sure for the lowest branches, and can make a real mode imaginary.", "The values leave out spin–orbit coupling."], "caution": "The crystal's structure or ground state is in some doubt; see the notes after the results.", "structure": {"cell": {"a": 7.835, "c": 4.305}, "sites": [["La", "3f", 0.4143, 0, 0], ["Au", "1a", 0, 0, 0], ["Au", "2d", "1/3", "2/3", 0.5], ["In", "3g", 0.7546, 0, 0.5]], "relaxed_in": "r²SCAN", "starting_structure": "a measured one from the Crystallography Open Database"}, "values": {"has_imaginary_modes": false, "highest_frequency_cm-1": 152, "optical_frequencies_at_gamma_cm-1": [59, 59, 64, 70, 70, 72, 82, 82, 82, 84, 94, 94, 99, 99, 102, 104, 104, 117, 117, 128, 128, 135, 140, 143], "frequencies_at_zone_boundary_cm-1": {"M": [41, 43, 44, 50, 58, 64, 66, 68, 70, 74, 80, 84, 87, 88, 91, 92, 93, 107, 109, 111, 116, 121, 124, 130, 132, 136, 137], "A": [46, 58, 58, 63, 63, 68, 68, 72, 77, 78, 78, 80, 80, 90, 90, 95, 100, 108, 108, 118, 121, 123, 130, 130, 140, 140, 152], "L": [49, 50, 54, 61, 62, 63, 63, 65, 72, 75, 78, 84, 86, 87, 91, 98, 105, 108, 109, 112, 121, 124, 126, 136, 137, 141, 151]}, "dispersion_cm-1": {"(ζ, 0, 0)": {"ζ = 0": [0, 0, 0, 59, 59, 64, 70, 70, 72, 82, 82, 83, 83, 94, 94, 99, 99, 102, 104, 104, 117, 117, 128, 128, 135, 140, 143], "ζ = 1/4*": [22, 24, 40, 56, 59, 62, 66, 69, 70, 79, 81, 82, 85, 90, 91, 96, 102, 106, 106, 111, 112, 116, 127, 130, 136, 138, 139], "ζ = 1/2": [41, 43, 44, 50, 58, 64, 66, 68, 70, 74, 80, 84, 87, 88, 91, 92, 93, 107, 109, 111, 116, 121, 124, 130, 132, 136, 137]}, "(ζ, ζ, 0)": {"ζ = 0": [0, 0, 0, 59, 59, 64, 70, 70, 72, 82, 82, 83, 83, 94, 94, 99, 99, 102, 104, 104, 117, 117, 128, 128, 135, 140, 143], "ζ = 1/3*": [46, 48, 48, 50, 53, 53, 67, 67, 75, 79, 79, 83, 86, 87, 87, 97, 97, 99, 113, 113, 117, 117, 121, 133, 133, 134, 136], "ζ = 1/2": [41, 43, 44, 50, 58, 64, 66, 68, 70, 74, 80, 84, 87, 88, 91, 92, 93, 107, 109, 111, 116, 121, 124, 130, 132, 136, 137]}, "(0, 0, ζ)": {"ζ = 0": [0, 0, 0, 59, 59, 64, 70, 70, 72, 82, 82, 83, 83, 94, 94, 99, 99, 102, 104, 104, 117, 117, 128, 128, 135, 140, 143], "ζ = 1/4": [38, 38, 60, 60, 60, 60, 69, 69, 70, 79, 79, 86, 86, 88, 92, 92, 93, 104, 111, 111, 124, 124, 133, 133, 134, 134, 145], "ζ = 1/2": [46, 58, 58, 63, 63, 68, 68, 72, 77, 78, 78, 80, 80, 90, 90, 95, 100, 108, 108, 118, 121, 123, 130, 130, 140, 140, 152]}}, "density_of_states": {"bin_width_cm-1": 10, "percent_of_modes": [0, 0, 1, 2, 5, 10, 12, 10, 12, 9, 8, 9, 10, 9, 3, 1]}, "mean_frequency_cm-1": 91, "mean_frequency_by_element_cm-1": {"La": 97, "Au": 73, "In": 104}, "debye_temperature_of_the_mean_frequency_K": 175, "widest_gap_cm-1": 0, "zero_point_energy_meV_per_atom": 17.0, "vibrational_free_energy_meV_per_atom": {"50 K": 15, "100 K": 7, "200 K": -24, "298 K": -67, "600 K": -245, "1000 K": -541}, "vibrational_entropy_J_per_K_mol_atoms": {"50 K": 8.8, "100 K": 21.6, "200 K": 37.5, "298 K": 47.2, "600 K": 64.5, "1000 K": 77.2}, "isochoric_heat_capacity_J_per_K_mol_atoms": {"50 K": 14.6, "100 K": 21.4, "200 K": 24.0, "298 K": 24.5, "600 K": 24.8, "1000 K": 24.9}, "isochoric_specific_heat_at_298_K_J_per_g_K": 0.163, "mean_on_site_force_constant_N_per_m": {"La": 83, "Au": 69, "In": 78}, "rms_displacement_along_one_axis_at_298_K_Å": {"La": 0.092, "Au": 0.101, "In": 0.096}, "rms_displacement_along_one_axis_at_0_K_Å": {"La": 0.037, "Au": 0.036, "In": 0.04}, "rms_displacement_by_axis_at_298_K_Å": {"La": {"c": 0.094, "perpendicular to c": 0.092}, "Au": {"c": 0.099, "perpendicular to c": 0.101}, "In": {"c": 0.096, "perpendicular to c": 0.095}}}, "ground_state": {"method": "r²SCAN", "program": "dft", "energy_above_hull_meV_per_atom": 0, "magnetic_order": "none"}, "notes_on_the_results": {"notes": ["The zone's boundary is listed only where a wave doubles the cell. The softest mode there has 58% of its kinetic energy on Au, 27% on La and 14% on In, and moves the atoms mostly perpendicular to c. Au moves furthest.", "The spectrum has no gap wider than 6 cm⁻¹.", "The remaining notes are on the crystal's structure and ground state.", "Learned potentials relaxed some other structures of this formula and put them higher, and DFT didn't calculate them, so one may still be lower."]}, "run_times": {"this_property": ["r²SCAN single point (9 atoms, 576 k-points): 35 s on 4 vCPUs (AMD EPYC).", "r²SCAN single point, 39 runs: from 39 s (9 atoms, 576 k-points) to 5.8 min (36 atoms, 144 k-points) on 16 vCPUs, summing to 84 min.", "phonopy, phonon spectrum and thermal properties from given force constants (9 atoms): 2 s on 4 vCPUs (AMD EPYC).", "phonopy, phonon density of states from given force constants (9 atoms): 2 s on 4 vCPUs (AMD EPYC).", "phonopy, phonon dispersion from given force constants (9 atoms): 1 s on 4 vCPUs (AMD EPYC).", "Together these used 22 vCPU-hours."]}}